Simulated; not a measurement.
{"formula": "CaY5S6", "space_group": "C2/m", "property": "Bader charges", "method": {"name": "r²SCAN, with Bader's analysis of the density", "program": "our DFT code", "known_error": "In our tests on over 100 crystals, our DFT code's and VASP's mean charges of an element differed by 0.01 e in the median, and by about 0.3 e at most, in perchlorates, where our DFT code's match a calculation with all the electrons."}, "notes": ["A Bader charge is not an oxidation state: in a salt it's usually smaller, and in an alloy it also counts how the atoms share the space.", "Our own script averages the atoms' charges, and gives any maximum of the density on a bond between two like atoms of a non-metal or metalloid to those atoms.", "Electrons between the atoms, as in an electride, count as an atom's unless the density has a maximum there."], "structure": {"cell": {"a": 6.779, "b": 11.772, "c": 6.794, "beta": 109.51}, "sites": [["Ca", "2a", 0, 0, 0], ["Y", "2d", 0, 0.5, 0.5], ["Y", "4g", 0, 0.3332, 0], ["Y", "4h", 0, 0.1649, 0.5], ["S", "4i", 0.2506, 0, 0.7516], ["S", "8j", 0.2493, 0.3332, 0.7484]], "relaxed_in": "r²SCAN", "starting_structure": "a calculated one from the Alexandria database"}, "values": {"mean_charges_e": {"Ca": 1.42, "Y": 1.74, "S": -1.69}, "mean_basin_volumes_Å3": {"Ca": 12.7, "Y": 15.4, "S": 27.7}}, "ground_state": {"method": "r²SCAN", "program": "our DFT code", "energy_above_hull_meV_per_atom": 8, "magnetic_order": "none"}, "run_times": {"this_property": ["Our DFT code, r²SCAN single point with Bader charges (12 atoms, 360 k-points): 17 s on 16 vCPUs (AMD EPYC)."]}}